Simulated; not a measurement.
{"material": "amorphous Hf₆₄Ta₃₆ oxide", "family": "amorphous high-κ oxides", "design": {"base": "Hf", "second": "Ta", "second_percent": 36, "third": null, "third_percent": 0, "fourth": null, "fourth_percent": 0, "nitrogen": 0}, "nominal_atomic_percent": {"Hf": 20.13, "O": 68.55, "Ta": 11.32}, "method": "One cell of this glass, which learned potentials quenched from the melt and DFT then relaxed. One cell's values scatter about the glass's. Springs kept the hot anions from pairing. So fast a quench leaves more disorder than a real glass has, and the composition may really crystallise or unmix. VASP then calculated the cells in r²SCAN+rVV10 at one k-point, without spin. A cell counts as relaxed if no force is over 0.15 eV/Å. A learned potential proposes how the ions follow a strain or a field, and directions in which it slides are pinned. That can leave one cell's modulus a fifth too high. The moduli are Voigt's averages, an upper bound. Neighbours are counted within 1.32 times the cation's usual distance to its three nearest anions, and their means are over the cations. The mean bond length averages each kind of bond's median. The formation energy is from the elements' crystals and molecules, whose runs had their own cutoff and k-meshes, with no correction. The electrons' responses are plain r²SCAN's. The spectrum is of independent electrons on a finer mesh, with the empty bands raised by HSE06's shift. Tauc's line is fitted where α is 30,000 to 200,000 per cm, and no gap is given where it ends well below the cells' lowest transitions. The index is at 633 nm, from ε∞ in a finite field, with that spectrum's dispersion.", "check_against_measurements": {"summary": "Against measurements on dense films and bulk glasses of oxides and oxynitrides, this method's mean error, and its root-mean-square error in a change, were: density 1% low and 5% (45 cases); Young's modulus 18% low and 21% (29 cases); index 1% high and 3% (34 cases); dielectric constant κ 3% low and 37% (76 cases); Tauc gap 13% low and 23% (31 cases, and 1 with no value). Over amorphous materials of all sorts, they were 1% high and 2% for 50 bond lengths, and 1% high and 13% for 53 coordination numbers. No formation energy or thermal conductivity was compared.", "properties": {"density": {"bar": "met", "least_change_taken_as_resolved": "12%"}, "Young's modulus": {"bar": "missed, with an error in a change of 21% (23% among films), against a bar of 11% and 64% for predicting no change", "least_change_taken_as_resolved": "26%"}, "refractive index": {"bar": "missed, with an error in a change of 4.1% among films, against a bar of 3.5% and 19% for predicting no change", "least_change_taken_as_resolved": "7%"}, "dielectric constant κ": {"bar": "missed, with an error in a change of 37% (45% among films), against a bar of 15% and 90% for predicting no change", "least_change_taken_as_resolved": "57%"}, "Tauc gap": {"bar": "missed, with an error in a change of 23%, against a bar of 9% and 39% for predicting no change", "least_change_taken_as_resolved": "26%"}, "mean bond length": {"bar": "missed, with an error in a change of 2.7% among films, against a bar of 2% and 22% for predicting no change", "least_change_taken_as_resolved": "4%"}, "mean coordination number": {"bar": "missed, with an error in a change of 13% (15% among films), against a bar of 10% and 69% for predicting no change", "least_change_taken_as_resolved": "17%"}}}, "atoms_in_the_cell": {"Hf": 21, "O": 67, "Ta": 10}, "density_g_per_cm3": 9.319, "youngs_modulus_gpa": 129.387, "mean_coordination": 6.258, "mean_bond_length_angstrom": 2.064, "formation_energy_ev_per_atom": -3.491, "bulk_modulus_gpa": 118.415, "shear_modulus_gpa": 49.089, "failures": [], "structure_from_the_learned_potential": {"cubic_cell_side_angstrom": 10.665, "positions_angstrom": {"Hf": [[3.49, 5.418, 7.413], [9.76, 0.783, 0.556], [6.618, 0.071, 6.577], [5.23, 6.385, 1.564], [8.341, 4.156, 4.619], [7.836, 3.896, 1.078], [1.687, 8.655, 7.254], [3.692, 9.895, 5.129], [0.416, 1.197, 8.041], [6.36, 0.317, 10.194], [0.516, 1.629, 4.719], [8.796, 9.535, 8.731], [2.384, 6.217, 4.358], [8.309, 2.976, 8.324], [7.003, 6.363, 9.405], [0.22, 4.65, 7.198], [7.042, 1.066, 3.141], [10.247, 6.573, 10.231], [2.962, 0.744, 9.981], [3.268, 2.154, 6.53], [0.25, 3.896, 2.264]], "O": [[9.351, 5.921, 4.605], [6.022, 0.342, 1.524], [1.159, 2.635, 6.392], [5.012, 8.23, 2.367], [4.593, 3.133, 3.254], [8.696, 0.668, 2.285], [2.186, 10.428, 6.421], [10.219, 6.067, 8.268], [2.787, 8.1, 5.481], [2.69, 9.625, 8.975], [2.651, 9.007, 1.073], [9.836, 2.934, 4.075], [8.943, 4.02, 6.573], [1.418, 7.471, 9.927], [9.215, 1.032, 8.99], [4.28, 5.187, 9.299], [8.216, 10.227, 10.612], [8.553, 7.718, 9.569], [9.56, 2.815, 0.899], [4.687, 0.725, 6.284], [7.708, 0.206, 4.834], [1.015, 2.006, 2.639], [4.585, 9.835, 10.593], [0.968, 1.087, 10.17], [7.175, 6.607, 1.997], [0.368, 10.381, 4.031], [0.112, 9.71, 8.303], [5.467, 8.901, 5.831], [7.219, 1.763, 7.326], [4.833, 6.104, 5.94], [4.191, 5.756, 3.314], [10.349, 3.114, 8.459], [5.898, 4.605, 0.522], [7.832, 8.054, 4.58], [9.812, 8.551, 3.415], [5.431, 7.314, 10.336], [0.654, 4.955, 0.373], [9.873, 7.099, 1.484], [10.101, 0.608, 6.14], [6.735, 5.712, 4.461], [3.28, 6.314, 0.641], [0.017, 8.442, 6.026], [3.484, 3.085, 10.35], [2.457, 1.608, 8.258], [7.068, 2.448, 10.198], [3.282, 7.36, 8.16], [6.463, 3.347, 5.267], [4.906, 1.465, 9.346], [3.505, 4.066, 5.558], [6.76, 4.425, 8.57], [6.679, 9.956, 8.501], [0.16, 9.85, 1.161], [1.909, 4.653, 8.622], [7.006, 6.918, 7.437], [8.28, 9.38, 6.762], [2.388, 3.86, 1.689], [8.488, 5.265, 10.342], [3.383, 1.05, 1.401], [2.687, 1.646, 4.508], [7.266, 3.056, 2.86], [9.051, 4.86, 2.465], [1.742, 5.837, 6.33], [1.215, 4.741, 3.795], [2.755, 9.853, 3.292], [5.031, 0.047, 3.673], [4.437, 3.414, 7.668], [1.519, 7.355, 3.034]], "Ta": [[5.258, 3.424, 9.451], [0.996, 9.116, 2.62], [2.524, 4.738, 10.474], [5.136, 4.449, 4.61], [9.47, 9.507, 5.158], [3.246, 8.081, 10.067], [6.47, 7.29, 5.733], [4.35, 9.893, 1.997], [8.791, 6.869, 3.022], [2.979, 2.339, 2.678]]}}, "structure_relaxed_by_dft": {"cubic_cell_side_angstrom": 10.571, "positions_angstrom": {"Hf": [[3.472, 5.399, 7.335], [9.676, 0.778, 0.582], [6.531, 0.103, 6.566], [5.154, 6.324, 1.582], [8.285, 4.114, 4.602], [7.727, 3.973, 1.114], [1.643, 8.535, 7.193], [3.62, 9.836, 5.089], [0.406, 1.187, 7.97], [6.335, 0.351, 10.105], [0.512, 1.595, 4.664], [8.701, 9.425, 8.655], [2.349, 6.117, 4.322], [8.257, 3.006, 8.346], [6.93, 6.299, 9.34], [0.22, 4.621, 7.089], [6.956, 1.09, 3.148], [10.175, 6.5, 10.1], [2.924, 0.718, 9.892], [3.22, 2.171, 6.475], [0.241, 3.827, 2.212]], "O": [[9.32, 5.901, 4.611], [5.98, 0.364, 1.515], [1.13, 2.631, 6.331], [5.094, 8.164, 2.385], [4.586, 3.096, 3.227], [8.618, 0.653, 2.32], [2.109, 10.344, 6.373], [10.115, 6.069, 8.126], [2.756, 8.031, 5.388], [2.644, 9.522, 8.901], [2.664, 8.91, 1.046], [9.721, 2.863, 4.027], [8.852, 3.968, 6.542], [1.482, 7.265, 9.789], [9.119, 1.017, 8.937], [4.223, 5.193, 9.219], [8.147, 10.113, 10.55], [8.467, 7.636, 9.543], [9.42, 2.804, 0.924], [4.621, 0.743, 6.252], [7.621, 0.243, 4.838], [1.003, 1.937, 2.571], [4.571, 9.747, 10.485], [0.949, 1.092, 10.101], [7.158, 6.323, 1.825], [0.368, 10.267, 3.971], [0.102, 9.596, 8.251], [5.399, 8.846, 5.785], [7.113, 1.763, 7.402], [4.849, 6.074, 5.879], [4.156, 5.711, 3.291], [10.286, 3.109, 8.414], [5.789, 4.569, 0.49], [7.731, 8.029, 4.44], [9.75, 8.443, 3.365], [5.339, 7.292, 10.239], [0.6, 4.86, 0.34], [9.79, 7.012, 1.449], [9.992, 0.597, 6.089], [6.722, 5.682, 4.387], [3.261, 6.271, 0.687], [10.556, 8.358, 5.965], [3.42, 3.084, 10.242], [2.428, 1.601, 8.191], [6.989, 2.471, 10.163], [3.34, 7.347, 8.034], [6.42, 3.299, 5.282], [4.846, 1.452, 9.262], [3.449, 4.099, 5.482], [6.66, 4.418, 8.465], [6.597, 9.827, 8.446], [0.164, 9.714, 1.105], [1.892, 4.613, 8.491], [6.958, 6.88, 7.409], [8.155, 9.243, 6.686], [2.369, 3.869, 1.678], [8.455, 5.115, 10.132], [3.387, 1.052, 1.373], [2.666, 1.62, 4.469], [7.186, 3.083, 2.876], [9.019, 4.816, 2.506], [1.713, 5.878, 6.295], [1.212, 4.583, 3.823], [2.736, 9.763, 3.24], [4.985, 0.083, 3.659], [4.386, 3.419, 7.582], [1.524, 7.216, 2.945]], "Ta": [[5.202, 3.393, 9.369], [1.007, 8.986, 2.56], [2.475, 4.744, 10.361], [5.132, 4.415, 4.573], [9.359, 9.43, 5.081], [3.331, 7.993, 9.943], [6.436, 7.276, 5.702], [4.341, 9.799, 1.974], [8.713, 6.788, 3.005], [2.956, 2.332, 2.642]]}}, "run_times": ["melt and quench on the learned potential PET-MAD-S 1.6 (with VASP's single points, to correct its pressure), 4 runs (98 to 102 atoms): 5,682 to 9,599 s each on 4 vCPUs (AMD EPYC).", "r²SCAN+rVV10 relaxation in VASP, 6 runs (98 to 102 atoms): 451 to 688 s each on 16 vCPUs (AMD EPYC, Intel Xeon).", "r²SCAN response to a field in VASP, 4 runs (98 to 102 atoms): 1,473 to 4,706 s each on 16 vCPUs (AMD EPYC, Intel Xeon).", "r²SCAN+rVV10 force constants in VASP, 4 runs (98 to 102 atoms): 491 to 785 s each on 16 vCPUs (AMD EPYC, Intel Xeon).", "r²SCAN+rVV10 elastic constants in VASP, 6 runs (98 to 102 atoms): 1,075 to 1,514 s each on 16 vCPUs (AMD EPYC).", "HSE06 levels in VASP, 4 runs (98 to 102 atoms): 180 to 518 s each on 16 vCPUs (AMD EPYC, Intel Xeon).", "r²SCAN optical spectrum in VASP, 4 runs (98 to 102 atoms): 670 to 1,130 s each on 16 vCPUs (AMD EPYC, Intel Xeon).", "melt and quench on the learned potential PET-MAD-S 1.6, 2 runs (102 atoms): 5,418 to 5,732 s each on 4 vCPUs (Intel Xeon)."]}